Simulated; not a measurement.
{"formula": "LaNi2Si", "space_group": "P6_3/mmc", "property": "orbital make-up of the electronic states", "method": {"name": "r²SCAN, with Löwdin's projections of the states", "program": "our DFT code", "known_error": "In our tests on 61 crystals, our DFT code and VASP agreed within 0.05 eV on a centre and 1 point on a share nine times in ten, but another choice of orbitals often changes a share by 10 to 60% of itself, and typically moves a centre by 0.1 eV, or by 0.3 for an early metal's d and 0.7 for a metal's p."}, "notes": ["Our DFT code projects the states on free atoms' orbitals, made orthogonal by Löwdin's method, and our own script averages over energy, so counts and shares are approximate.", "A shell's centre is the mean energy of the middle 80% of its filled states, over all its element's atoms, and its marks are the means around their 10% and 90% points. Its count includes its share of the bonds, so a formally empty shell has one too.", "Energies are from the Fermi level, and states are counted down to −12 eV, or −17 for La 5d and Si 3p. A shell may have gaps between its marks, so its centre is a mean and needn't be a level. Weight in a distant band can pull a mark far out, and the centre too.", "Densities of states are of both spins, and are converged to about 5%, except beside narrow peaks and in dips. Those at the Fermi level are averaged over about 0.1 eV, so beside a steep edge they take in its tail.", "The rest of the states lies in shells that aren't named, such as most elements' outer s, or in no orbital, as between the atoms. Most metals' empty p shells aren't projected on, so their neighbours' counts and shares take in part of that weight.", "The d shell of La is wide enough to take in part of the neighbours' states, so its weight in the filled states and at the Fermi level can be too high.", "The f shell of La is empty in the free atom, so its count is mixed in from other states, and its weight in the filled states and at the Fermi level depends much on the projection."], "values": {"filled_shells": {"La 5d": {"electrons_per_atom": 2.2, "centre_eV": -2.47, "lower_mark_eV": -6.7, "upper_mark_eV": -0.3}, "La 4f": {"electrons_per_atom": 0.2, "centre_eV": -1.8, "lower_mark_eV": -4.2, "upper_mark_eV": -0.3}, "Ni 3d": {"electrons_per_atom": 8.9, "centre_eV": -2.12, "lower_mark_eV": -3.7, "upper_mark_eV": -1.0}, "Si 3p": {"electrons_per_atom": 3.2, "centre_eV": -3.49, "lower_mark_eV": -5.6, "upper_mark_eV": -0.7}}, "states_at_the_fermi_level_per_eV_per_atom": 0.58, "mean_states_per_eV_per_atom_in_ranges_from_the_fermi_level": {"−1.5 to 0 eV": 1.21, "−0.3 to 0 eV": 0.66, "0 to 0.3 eV": 0.65, "0 to 1.5 eV": 0.73}, "shares_at_the_fermi_level_percent": {"Ni 3d": 40, "La 5d": 30, "Si 3p": 15, "La 4f": 3, "the rest": 12}, "states_at_the_fermi_level_per_eV_per_atom_of_its_element": {"La 5d": 0.7, "La 4f": 0.062, "Ni 3d": 0.47, "Si 3p": 0.34}}, "structure": {"cell": {"a": 4.014, "c": 10.015}, "sites": [["La", "2c", "1/3", "2/3", 0.25], ["Ni", "4f", "1/3", "2/3", 0.543], ["Si", "2a", 0, 0, 0]], "relaxed_in": "r²SCAN", "starting_structure": "a calculated one from the Open Quantum Materials Database"}, "ground_state": {"method": "r²SCAN", "program": "our DFT code", "energy_above_hull_meV_per_atom": 12, "magnetic_order": "none"}, "notes_on_the_results": {"notes": ["Within 1.5 eV of the Fermi level the density of states, per eV and atom and averaged over about 0.1 eV, is highest (3.40) at −1.35 eV. It stays above half of that from −1.68 to −1.18 eV, which reaches beyond those 1.5 eV. Within 1.5 eV of the Fermi level it is lowest (0.45) at +0.85 eV.", "The remaining notes are on the crystal's structure and ground state.", "The crystal lies 12 meV per atom above another structure of this formula, a measured one (COD 7245810) in space group R-3m."]}, "run_times": {"this_property": ["Our DFT code, r²SCAN single point with density of states (8 atoms, 400 k-points, 2,527-point k-mesh for the density of states): 33 s on 4 vCPUs (AMD EPYC)."]}}